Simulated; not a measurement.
{"formula": "Hf2Zr2Pd", "space_group": "C2/m", "property": "optical response and colour of a metal", "method": {"name": "r²SCAN", "program": "dft", "known_error": "In our tests on 21 metals, its reflectance near 633 nm missed the measured one by 4 percentage points in the median, but by 19 to 28 in copper, TiN and AuAl₂, and in an earlier test by 38 in VN."}, "notes": ["The spectrum is that of independent particles, without local fields or spin–orbit coupling. The free electrons' damping isn't calculated, but taken as 0.1 eV. The transitions between bands are smeared by 0.1 eV, and their lifetimes, which would smooth peaks and dips, are left out.", "A reflectance is a flat surface's at normal incidence, and the colour is that of its mirror reflection in daylight. They and ε are means over polarisations. The film is free-standing and has that mean ε, and the sunlight is AM1.5G. The sphere is far smaller than the wavelength, and a value for a range is a mean over photon energy.", "The lowest plasmon is taken as the first energy at which ε₁ rises through zero with an ε₂ under 2, or under 5 if that zero is sharp. The strongest peak of energy loss can lie far higher. Over 8 eV ε₁ often grazes zero, so the plasmon can be many eV wide, and another zero could have counted. Its energy hasn't been tested against measurement."], "values": {"unscreened_plasma_energy_of_free_electrons_eV": 3.86, "least_unscreened_plasma_energy_over_polarisations_eV": 3.41, "polarisation_of_plasmon_and_onset": "in the direction in which the crystal conducts best", "lowest_plasmon_eV": 15.89, "interband_onset_eV": null, "reflectance_percent": {"450 nm": 52, "550 nm": 55, "633 nm": 60, "650 nm": 61}, "permittivity_at_633_nm": {"ε1": -5.8, "ε2": 19}, "interband_ε2": {"0.5 eV": 106, "0.75 eV": 60, "1 eV": 45, "1.25 eV": 34, "1.5 eV": 30, "2 eV": 19, "3 eV": 14, "5 eV": 9.8}, "plasmonic_quality_−ε1/ε2_at_633_nm": 0.3, "colour_CIELAB": {"L*": 79, "a*": 2, "b*": 4, "C*": 4}, "sunlight_absorbed_by_an_opaque_piece_percent": 37, "daylight_through_a_10_nm_film_percent": 25, "width_of_hyperbolic_range_eV": 0.0, "absorption_of_a_small_sphere_in_water_um2_per_um3": {"400 to 700 nm": 16, "700 to 1350 nm": 4.4}, "mean_interband_ε2_from_800_to_2500_nm": 50}, "structure": {"cell": {"a": 11.154, "b": 3.337, "c": 7.87, "beta": 134.93}, "sites": [["Hf", "4i", 0.4125, 0, 0.6306], ["Zr", "4i", 0.2111, 0, 0.7985], ["Pd", "2a", 0, 0, 0]], "relaxed_in": "r²SCAN", "starting_structure": "a calculated one from the Alexandria database"}, "ground_state": {"method": "r²SCAN", "program": "dft", "energy_above_hull_meV_per_atom": 81, "magnetic_order": "none"}, "notes_on_the_results": {"notes": ["The free electrons' plasma energy is 3.86 eV (4.5 along b, 3.6 at 20° from a and 3.4 at 25° from c). The plasmon is given for light polarised in the direction in which the crystal conducts best. That polarisation's ε₁ first rises through zero at 8.37 eV, but with an ε₂ of 3.3 that is too damped to count as a plasmon. With such a loss a zero counts only if its width is under a fifth of its energy, and this one's width is 2.01 eV. The lowest zero that is sharp, or has little loss, is the plasmon at 15.89 eV.", "For light polarised in the direction in which the crystal conducts best, the ε₂ of the transitions between bands is already over 1 at 0.3 eV, the lowest energy that is looked at, so no onset is given. A clear window, in which it stays under 1 just above the plasmon, is looked for only where the plasmon lies under 5 eV.", "At 633 nm, depending on the polarisation, the reflectance runs from 57 to 63%, a contrast of 6 points.", "The absorption of a small sphere of it in water has no strong, clear peak between 0.5 and 5 eV, but rises to 53 μm² per μm³ by 5 eV. The sphere's plasmon needs ε₁ near −3.5 and a small ε₂.", "From 3.95 eV to 4.37 eV, ε₁ is negative for one polarisation and positive for another, and that is the widest of several such stretches. But to count as hyperbolic it has to be larger in size than ε₂ in both, and no such range is 0.05 eV wide. Within that stretch it comes nearest at 4.12 eV, where ε is −1.4 + 8.1i along b and 0.89 + 9.8i perpendicular to the bc plane."]}, "run_times": {"this_property": ["r²SCAN single point with independent-particle optics (5 atoms, 648 k-points, 104 bands, k·p interpolation between the k-points): 3.5 min on 4 vCPUs (Intel Xeon)."]}}